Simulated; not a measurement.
{"material": "amorphous B₀.₅Ga₀.₅O₀.₉₁N₀.₃₉ on Ge", "family": "amorphous insulators on silicon, germanium and other cubic channels", "design": {"channel": "Ge", "host": "B", "guest": "Ga", "share": 0.5, "nitrogen": 0.3}, "what": "one cell of amorphous B₀.₅Ga₀.₅O₀.₉₁N₀.₃₉", "formula": "Ga29B29N22O54", "method": "Quenched from the melt with the learned potential PET-MAD, which also gave the vibrations, and relaxed with its cell in r²SCAN (our DFT code). The gap with vibrations is from one snapshot, so its difference from the gap at rest is noisy. A gap is at Γ. It passes over one filled level for every 20 anions, and up to as many empty ones that are spread over fewer than ten atoms. The optical permittivity is from r²SCAN in VASP.", "check_against_measurements": {"summary": "This method failed its check, against internal photoemission from one group on 12 channels and photoemission from seven groups on silicon. Between channels, a change in the insulator's conduction edge over the channel's valence edge was 0.68 eV off (root mean square), where 0.5 was allowed and predicting no change gives 0.70. A change of insulator was 0.69 eV off for electrons, against 0.64, and 0.87 for holes, against 0.92. Without silica, both were about twice as far off as predicting no change. Against internal photoemission, the conduction edges of insulators other than silica lay 0.5 eV too low on silicon, on average, and 0.5 eV too high on germanium. Barriers for holes were 0.7 eV too high on average, and Al₂O₃'s and HfO₂'s on silicon 0.9 to 2.3 eV too high. Nine of the alloy channels weren't compared, SiGe among them. The channel's gap, which the barrier for electrons subtracts, is unchecked, as are the density, the permittivity and the bonds.", "properties": {}}, "caveats": ["By our own rule, a cell is partly crystallised if its cations' strongest Bragg peak is over half a perfect crystal's. Glassy ones have 0.15 to 0.4 of it, and some lie between.", "The hybrid's gaps of these glasses can miss those of real films by about 2 eV either way. Silica's is 9.9 eV against a measured 8.9 (Afanas'ev and Stesmans, 2000)."], "quench_ps": 14.1, "partly_crystallised": false, "density_g_cm3": 3.215, "optical_permittivity_zz": 2.895, "gap_ev": {"r2scan": 2.966, "hse06": 3.965, "dielectric_dependent_pbe0": 5.574, "dielectric_dependent_pbe0_with_vibrations": 5.373}, "cations": {"B": {"anions_around": 2.862, "median_bond_angstrom": 1.376}, "Ga": {"anions_around": 4.069, "median_bond_angstrom": 1.904}}, "largest_force_left_ev_angstrom": 0.045, "structure_from_learned_potential": {"lattice_angstrom": [[12.226, 0.0, 0.0], [0.0, 12.226, 0.0], [0.0, 0.0, 12.226]], "sites_fractional": [["Ga", 0.2631, 0.2753, 0.7628], ["B", 0.0294, 0.2407, 0.0584], ["N", 0.2792, 0.5732, 0.7832], ["O", 0.3923, 0.5278, 0.2121], ["O", 0.9041, 0.632, 0.4599], ["O", 0.8291, 0.1207, 0.4347], ["Ga", 0.4312, 0.4378, 0.1028], ["Ga", 0.0751, 0.4102, 0.3059], ["B", 0.6822, 0.6226, 0.7646], ["O", 0.6687, 0.0795, 0.7553], ["O", 0.2877, 0.3865, 0.0437], ["B", 0.161, 0.7346, 0.4633], ["O", 0.472, 0.9514, 0.9763], ["Ga", 0.895, 0.768, 0.7767], ["O", 0.0093, 0.472, 0.4425], ["O", 0.9887, 0.7659, 0.6631], ["B", 0.7811, 0.0255, 0.9986], ["N", 0.364, 0.2305, 0.1965], ["B", 0.8467, 0.0758, 0.325], ["N", 0.7744, 0.3324, 0.3712], ["O", 0.8307, 0.5568, 0.1105], ["O", 0.4367, 0.7602, 0.9572], ["N", 0.927, 0.2374, 0.5758], ["B", 0.9277, 0.5068, 0.1413], ["O", 0.7148, 0.0016, 0.0863], ["O", 0.9413, 0.4266, 0.2155], ["N", 0.5947, 0.676, 0.1226], ["Ga", 0.3068, 0.5046, 0.9288], ["B", 0.1082, 0.8391, 0.1777], ["O", 0.1207, 0.2524, 0.7774], ["O", 0.1569, 0.748, 0.1357], ["Ga", 0.3026, 0.7681, 0.0458], ["B", 0.2912, 0.1426, 0.5838], ["O", 0.5005, 0.7386, 0.3583], ["N", 0.3466, 0.2229, 0.6512], ["B", 0.2699, 0.0083, 0.9971], ["Ga", 0.6855, 0.2263, 0.4394], ["B", 0.4893, 0.227, 0.4153], ["Ga", 0.1486, 0.5958, 0.1223], ["N", 0.5371, 0.3278, 0.1355], ["O", 0.1028, 0.6391, 0.4485], ["O", 0.02, 0.2866, 0.3615], ["Ga", 0.8012, 0.2699, 0.6684], ["B", 0.5345, 0.9218, 0.6087], ["O", 0.3797, 0.2431, 0.3962], ["Ga", 0.9039, 0.3492, 0.4528], ["B", 0.3254, 0.2638, 0.3012], ["B", 0.0051, 0.5851, 0.4546], ["O", 0.9953, 0.8492, 0.1564], ["Ga", 0.8961, 0.5842, 0.9603], ["N", 0.5658, 0.1535, 0.3663], ["Ga", 0.5601, 0.0006, 0.084], ["Ga", 0.0598, 0.1825, 0.661], ["B", 0.6675, 0.4468, 0.662], ["O", 0.154, 0.1082, 0.3597], ["B", 0.2449, 0.6533, 0.7073], ["N", 0.5678, 0.3969, 0.708], ["O", 0.7634, 0.6486, 0.3256], ["O", 0.8081, 0.9728, 0.3191], ["O", 0.698, 0.1776, 0.592], ["O", 0.0134, 0.5445, 0.0739], ["O", 0.2536, 0.6204, 0.0187], ["O", 0.8778, 0.9755, 0.9828], ["Ga", 0.4635, 0.3176, 0.6257], ["N", 0.3784, 0.9728, 0.3695], ["Ga", 0.8228, 0.3246, 0.9432], ["Ga", 0.5127, 0.4515, 0.8359], ["B", 0.8608, 0.6756, 0.3658], ["B", 0.3201, 0.5436, 0.5538], ["N", 0.1067, 0.2199, 0.1325], ["O", 0.8517, 0.4634, 0.8959], ["Ga", 0.514, 0.7699, 0.2139], ["B", 0.728, 0.1435, 0.8313], ["O", 0.5706, 0.8521, 0.6845], ["O", 0.9581, 0.2633, 0.989], ["O", 0.2481, 0.7581, 0.3897], ["O", 0.7452, 0.7161, 0.7648], ["N", 0.828, 0.9103, 0.7617], ["Ga", 0.7298, 0.9139, 0.2109], ["Ga", 0.2912, 0.8804, 0.2934], ["O", 0.2474, 0.9066, 0.9939], ["N", 0.3467, 0.3916, 0.8163], ["O", 0.6112, 0.8316, 0.9105], ["O", 0.1697, 0.7337, 0.726], ["Ga", 0.0462, 0.162, 0.2692], ["B", 0.0964, 0.7689, 0.6468], ["B", 0.9137, 0.7958, 0.2156], ["Ga", 0.8886, 0.8325, 0.0196], ["O", 0.9363, 0.7446, 0.31], ["O", 0.1581, 0.5249, 0.2537], ["O", 0.9694, 0.0631, 0.7232], ["O", 0.7298, 0.0975, 0.9327], ["Ga", 0.3823, 0.6761, 0.4016], ["O", 0.5863, 0.0217, 0.5875], ["O", 0.1387, 0.804, 0.5462], ["B", 0.475, 0.2252, 0.1528], ["O", 0.2765, 0.1116, 0.9977], ["Ga", 0.6818, 0.8611, 0.7792], ["N", 0.5749, 0.919, 0.22], ["O", 0.4485, 0.8944, 0.5424], ["Ga", 0.8271, 0.2853, 0.2332], ["Ga", 0.2997, 0.4777, 0.3126], ["O", 0.2375, 0.3385, 0.3097], ["N", 0.7514, 0.3154, 0.0914], ["N", 0.9249, 0.7255, 0.9212], ["O", 0.6915, 0.5559, 0.6776], ["Ga", 0.7316, 0.6577, 0.1791], ["N", 0.1732, 0.1384, 0.5642], ["B", 0.65, 0.0918, 0.6445], ["O", 0.3662, 0.8041, 0.1791], ["Ga", 0.5455, 0.6433, 0.9832], ["B", 0.506, 0.8513, 0.9423], ["N", 0.3458, 0.5378, 0.4426], ["N", 0.7785, 0.2456, 0.8159], ["B", 0.6447, 0.3233, 0.1094], ["Ga", 0.2537, 0.2442, 0.0914], ["O", 0.2817, 0.6405, 0.5982], ["N", 0.8945, 0.1406, 0.2388], ["O", 0.1601, 0.917, 0.2318], ["O", 0.0067, 0.0782, 0.478], ["O", 0.6123, 0.5958, 0.8488], ["O", 0.5184, 0.1357, 0.11], ["O", 0.5351, 0.2965, 0.4932], ["O", 0.3539, 0.0574, 0.5491], ["N", 0.4643, 0.5106, 0.969], ["B", 0.1194, 0.1075, 0.4653], ["B", 0.9193, 0.1427, 0.4993], ["O", 0.3405, 0.4575, 0.6255], ["B", 0.3879, 0.9738, 0.4868], ["B", 0.8977, 0.9915, 0.7424], ["B", 0.3203, 0.4758, 0.7378], ["N", 0.8126, 0.7939, 0.154], ["Ga", 0.5135, 0.0195, 0.3212], ["O", 0.7466, 0.3925, 0.605]]}, "structure_after_r2scan": {"lattice_angstrom": [[12.101, -0.384, -0.028], [-0.384, 12.177, -0.045], [-0.028, -0.045, 12.307]], "sites_fractional": [["Ga", 0.2709, 0.2809, 0.7494], ["B", 0.022, 0.2313, 0.0582], ["N", 0.2789, 0.583, 0.7913], ["O", 0.4211, 0.5102, 0.219], ["O", 0.9054, 0.6196, 0.4471], ["O", 0.8228, 0.1206, 0.4363], ["Ga", 0.4329, 0.4255, 0.1013], ["Ga", 0.0954, 0.4141, 0.3131], ["B", 0.674, 0.6247, 0.759], ["O", 0.6613, 0.0584, 0.7453], ["O", 0.2851, 0.3829, 0.0379], ["B", 0.1613, 0.7517, 0.4735], ["O", 0.4817, 0.9585, 0.9727], ["Ga", 0.8859, 0.7675, 0.7758], ["O", 0.0244, 0.4741, 0.4473], ["O", 0.9851, 0.7608, 0.6682], ["B", 0.7772, 0.023, 0.9978], ["N", 0.3527, 0.2418, 0.2027], ["B", 0.8434, 0.0752, 0.3279], ["N", 0.7845, 0.3375, 0.3758], ["O", 0.8293, 0.5527, 0.1146], ["O", 0.4379, 0.7644, 0.9567], ["N", 0.9309, 0.2345, 0.5762], ["B", 0.9265, 0.5037, 0.1426], ["O", 0.7231, 0.0179, 0.0959], ["O", 0.9443, 0.423, 0.2141], ["N", 0.5922, 0.6825, 0.1181], ["Ga", 0.3083, 0.5046, 0.9304], ["B", 0.1097, 0.8405, 0.1652], ["O", 0.1263, 0.263, 0.7659], ["O", 0.1541, 0.7499, 0.1222], ["Ga", 0.3048, 0.7699, 0.0434], ["B", 0.293, 0.1337, 0.5808], ["O", 0.5098, 0.7425, 0.3594], ["N", 0.3551, 0.2134, 0.65], ["B", 0.2707, 0.0106, 0.9973], ["Ga", 0.689, 0.2323, 0.4412], ["B", 0.4934, 0.2344, 0.4143], ["Ga", 0.1506, 0.5963, 0.1241], ["N", 0.5292, 0.3017, 0.114], ["O", 0.1041, 0.6528, 0.4555], ["O", 0.0283, 0.2889, 0.3622], ["Ga", 0.8057, 0.2609, 0.6706], ["B", 0.5243, 0.9064, 0.5983], ["O", 0.3836, 0.2519, 0.3986], ["Ga", 0.917, 0.3492, 0.4544], ["B", 0.3243, 0.2779, 0.3086], ["B", 0.0105, 0.5866, 0.453], ["O", 0.9961, 0.8488, 0.1477], ["Ga", 0.8918, 0.5791, 0.9633], ["N", 0.5674, 0.1634, 0.3652], ["Ga", 0.5663, 0.0036, 0.0869], ["Ga", 0.0643, 0.1846, 0.654], ["B", 0.6794, 0.4385, 0.6732], ["O", 0.1509, 0.1081, 0.3565], ["B", 0.2455, 0.6657, 0.7198], ["N", 0.5773, 0.3865, 0.718], ["O", 0.7593, 0.6405, 0.3219], ["O", 0.8145, 0.9669, 0.323], ["O", 0.6918, 0.1718, 0.5924], ["O", 0.0125, 0.544, 0.0734], ["O", 0.2621, 0.6167, 0.0258], ["O", 0.871, 0.9731, 0.9791], ["Ga", 0.4839, 0.2992, 0.6303], ["N", 0.3828, 0.9758, 0.3645], ["Ga", 0.8197, 0.3109, 0.9429], ["Ga", 0.5079, 0.4527, 0.8326], ["B", 0.862, 0.6655, 0.3565], ["B", 0.3151, 0.5665, 0.5606], ["N", 0.0994, 0.2178, 0.1334], ["O", 0.849, 0.4525, 0.9004], ["Ga", 0.5133, 0.7686, 0.2166], ["B", 0.7212, 0.1241, 0.826], ["O", 0.5616, 0.8407, 0.6732], ["O", 0.9526, 0.2485, 0.986], ["O", 0.2474, 0.7829, 0.4023], ["O", 0.7335, 0.7233, 0.7552], ["N", 0.8299, 0.9115, 0.7566], ["Ga", 0.732, 0.9137, 0.2114], ["Ga", 0.2912, 0.8826, 0.2856], ["O", 0.2542, 0.9072, 0.9894], ["N", 0.347, 0.4035, 0.8073], ["O", 0.6135, 0.8389, 0.9024], ["O", 0.1651, 0.7376, 0.7394], ["Ga", 0.0423, 0.1629, 0.2706], ["B", 0.0949, 0.7712, 0.6579], ["B", 0.9145, 0.7933, 0.2095], ["Ga", 0.8788, 0.8304, 0.0168], ["O", 0.9401, 0.7348, 0.2976], ["O", 0.1727, 0.5355, 0.2563], ["O", 0.9826, 0.0645, 0.724], ["O", 0.7139, 0.0753, 0.9252], ["Ga", 0.3923, 0.7279, 0.4417], ["O", 0.575, 0.0096, 0.5751], ["O", 0.1415, 0.8137, 0.562], ["B", 0.4588, 0.2128, 0.161], ["O", 0.2759, 0.1146, 0.0011], ["Ga", 0.677, 0.868, 0.7686], ["N", 0.578, 0.9199, 0.2177], ["O", 0.4307, 0.8758, 0.5332], ["Ga", 0.8309, 0.2908, 0.2361], ["Ga", 0.3229, 0.5036, 0.3242], ["O", 0.2472, 0.3585, 0.3258], ["N", 0.7492, 0.3021, 0.0908], ["N", 0.9088, 0.7222, 0.9196], ["O", 0.705, 0.5491, 0.6869], ["Ga", 0.725, 0.6531, 0.1784], ["N", 0.1752, 0.134, 0.5596], ["B", 0.6424, 0.0796, 0.636], ["O", 0.3654, 0.8007, 0.1795], ["Ga", 0.54, 0.6461, 0.9808], ["B", 0.5106, 0.8575, 0.939], ["N", 0.348, 0.5778, 0.4528], ["N", 0.778, 0.2267, 0.8148], ["B", 0.6403, 0.302, 0.1009], ["Ga", 0.2463, 0.2446, 0.092], ["O", 0.2892, 0.6638, 0.6138], ["N", 0.8878, 0.1443, 0.2429], ["O", 0.166, 0.9209, 0.2184], ["O", 0.0009, 0.0774, 0.4735], ["O", 0.5913, 0.6033, 0.8334], ["O", 0.4838, 0.1051, 0.1556], ["O", 0.5455, 0.302, 0.4951], ["O", 0.3492, 0.0443, 0.5487], ["N", 0.4673, 0.5049, 0.9719], ["B", 0.117, 0.1048, 0.4613], ["B", 0.9168, 0.141, 0.4987], ["O", 0.3147, 0.4723, 0.623], ["B", 0.3822, 0.9693, 0.4787], ["B", 0.9058, 0.992, 0.7392], ["B", 0.3117, 0.489, 0.735], ["N", 0.8094, 0.7944, 0.1543], ["Ga", 0.5134, 0.0314, 0.3048], ["O", 0.7581, 0.3868, 0.6172]]}, "run_times": ["r²SCAN and HSE06 on the channel's crystal in our DFT code (8 atoms): 44 s on 16 vCPUs (Intel Xeon).", "melt, quench and vibrations of the glass with PET-MAD, 6 runs (134 atoms): 4,200 to 6,665 s each on 4 vCPUs (AMD EPYC).", "r²SCAN relaxation of the glass in our DFT code, 6 runs (134 atoms): 223 to 1,014 s each on 16 vCPUs (AMD EPYC, Intel Xeon).", "levels of the glass in our DFT code, once with HSE06 and twice with dielectric-dependent PBE0, 6 runs (134 atoms): 351 to 719 s each on 16 vCPUs (AMD EPYC, Intel Xeon).", "melt and quench of the insulator on the channel with PET-MAD, 10 runs (268 atoms): 950 to 1,632 s each on 16 vCPUs (AMD EPYC, Intel Xeon).", "r²SCAN relaxation of the stack in our DFT code, 10 runs (268 atoms): 263 to 537 s each on 16 vCPUs (AMD EPYC, Intel Xeon)."]}